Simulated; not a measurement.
{"property": "core-level binding energies and their shifts (XPS)", "surface": "hydroxylated monoclinic HfO₂(-111), with 2.3 terminal OH and 2.3 bridging OH per nm²", "species": "What this step leaves on the surface.", "step": "First ligand exchange, on hydroxylated monoclinic HfO₂(-111), with 2.3 terminal OH and 2.3 bridging OH per nm²: Hf(MeCp)₂Me(OMe) binds at O–H and loses Me as CH₄", "equation": "O–H* + Hf(MeCp)₂Me(OMe) → O–Hf(MeCp)₂(OMe)* + CH₄", "notation": "A star marks what is bound to the surface. MeCp is methylcyclopentadienyl, Me is methyl and OMe is methoxo.", "molecules": ["Hf(MeCp)₂Me(OMe), methoxo(methyl)bis(methylcyclopentadienyl)hafnium", "CH₄, methane"], "structure_from": "r²SCAN+rVV10 in our DFT code relaxed it, after a search with a learned potential. In that functional the step's energy is -3.40 eV, where a negative one is downhill. That doesn't show that the step occurs, and the product may have lower forms.", "series": ["Core levels after a step on several surfaces: Hf(MeCp)₂Me(OMe) binds at X–H and loses Me as CH₄, changing the surface", "Core levels after a step on hydroxylated monoclinic HfO₂(-111), with 2.3 terminal OH and 2.3 bridging OH per nm²: M(MeCp)₂Me(OMe) binds at O–H and loses Me as CH₄, changing the central atom M", "Core levels after a step on hydroxylated monoclinic HfO₂(-111), with 2.3 terminal OH and 2.3 bridging OH per nm²: a precursor of Hf binds at O–H and loses Me as CH₄, changing the rest of the precursor", "Core levels after a step on hydroxylated monoclinic HfO₂(-111), with 2.3 terminal OH and 2.3 bridging OH per nm²: Hf(MeCp)₂Me(OMe) binds at O–H and loses L as HL, changing which ligand L reacts"], "slab": "The slab was cut from the bulk crystal, with 3 trilayers, of which the lowest is held. Water was split on it, at places that were sought with the learned potential PET-MAD and ranked in r²SCAN+rVV10. Its back has the same ending, which is held too. Here its cell has 79 O, 37 Hf, 28 H and 13 C in all, on 1.31 nm², which makes 0.76 of the added species per nm². A terminal OH can lean over to bridge two Hf at almost no change of energy, so an adsorbate can move it. On the like face of ZrO₂ every OH is bridging.", "definition": "A binding energy is the energy that takes one electron out of that atom's core shell, with the other electrons relaxed and the nuclei held, as in the main line of an X-ray photoelectron spectrum (XPS). It counts from the clean face's vacuum level, with the substrate's own lines held where they are on the clean face, as spectra are aligned in practice. A measured spectrum counts from the sample's Fermi level, and so lies several eV lower, so it's the distances between the lines here, the substrate's included, that compare with one. A shift is this line less the other, so that a positive one is a higher binding energy. Its initial-state part is the change in the depth of the shell's Kohn–Sham level without a hole, and its final-state part is the rest, which is negative where the hole is better screened. Satellites, multiplets and vibrations are left out.", "method": "Plane-wave PAW DFT in VASP 6.6.1, in r²SCAN, HSE06 and PBEsol, all on that one structure, with a cutoff of 450 eV, real-space projectors, Gaussian smearing of 0.05 eV, the Γ point, and the Coulomb kernel cut off across the vacuum. The PAW files are O, Hf_sv_GW, H and C. Each energy is the difference of two self-consistent total energies, with and without the hole (ΔSCF). The hole is spherical and has no spin, and the rest of the core is frozen. The runs have no spin. The electron leaves the slab. Our own classical correction turns the thin slab, with a hole in every cell, into a thick solid with one hole. It treats the hole as a charge in a layered dielectric (after Komsa and Pasquarello, Phys. Rev. Lett. 110, 095505, 2013), whose permittivity is the slab's own answer to a field in r²SCAN. With a hole the bands' fillings are held, with few or no empty bands, so VASP's warnings of too few bands and of their order are expected. The energy is minimised until a step gains under 3 meV, or for at most 16 steps (twice, if those still gain over 30), in PBEsol from the ground state's orbitals, and then in each other functional from the last one's. That aims at the state which grows out of the ground state, though where the hole pulls an empty level down, electrons can drift into it. Charges are Bader's, from critic2, and count the hole's own. They're only a rough guide to a shift, since a hole makes its atom's basin swell, and the border between two atoms of one element moves easily. So a species' gain of Bader electrons overstates what the hole draws from the slab, most of all where its atom is bonded to the surface. A bond here is a distance within about 0.4 Å of the sum of two covalent radii.", "scale": "The calculation gives only differences, so each functional is made to match one measured line of each element, which no shift depends on: Hf 4f7/2 at 14.2 eV from the Fermi level in hafnium (as given by the X-Ray Data Booklet), with HSE06 made to match r²SCAN on HfCl4 gas instead; O 1s at 539.9 eV in H2O gas (as given by Ozaki et al., 2016); C 1s at 290.84 eV in CH4 gas (as given by Wang and Chong, 2025). ", "known_errors": "Our lab check was on OH, water and small molecules on oxides, half of them on TiO₂. r²SCAN missed 14 measured shifts between two lines of one element in one sample by 0.30 eV on average, or 11% of their mean size (HSE06 by 0.31 eV and PBEsol by 0.29 eV), and by 1.1 at most, and had the right sign in 14 of the 14 of 0.2 eV or more. It missed 4 distances between lines of unlike elements by 0.34 eV on average, or 0.16% (HSE06 by 0.26 eV and PBEsol by 0.53 eV), and by 0.5 at most. That met our own marks. It had no case like this one, with such a species on this sort of substrate, so these values' errors may be larger. A transition metal's own line in a compound is less sure: r²SCAN missed 6 measured shifts of Ti, Cr, Fe and Co between gases by 0.45 eV on average, or 18% (HSE06 by 0.30 eV). The scale of Hf is set in a metallic crystal, and carries over to other materials less well. On such scales r²SCAN's binding energies of gases were off from measurements by -0.1 to +0.1 eV for Sn, -1.2 to -0.3 eV for Ti, -1.1 to -0.3 eV for Cr, +0.3 to +0.4 eV for Fe and +0.2 to +0.9 eV for Co (at most 0.3%), and no other element was tested. A distance between such a line and another element's has that error too, and shifts between like compounds should be surer. On the molecules by which we chose the PAW files, r²SCAN's shifts differed on average from those of all-electron PySCF, whose whole core relaxes, by 0.04 eV for Hf (2%; 3 molecules; 0.25 eV in the final-state part alone), 0.03 eV for O (2%; 8 molecules; 0.05 eV in the final-state part alone) and 0.05 eV for C (1%; 10 molecules; 0.03 eV in the final-state part alone). In tests on a few insulators and semiconductors, a line moved by 0.03 eV on average and 0.16 at most with the holes twice as far apart, at the same coverage (21 holes, in PBEsol); by 0.03 eV on average and 0.10 at most with a thicker slab (9 holes, in PBEsol); by 0.01 eV on average and 0.08 at most with a finer k-mesh (15 holes, in PBEsol); by 0.03 eV on average and 0.13 at most with a cutoff of 600 eV and exact projectors (9 holes, in r²SCAN). Between our thin slabs of one compound, the distance of the substrate's own lines from each other varies by up to about 0.4 eV (0.7 in SrTiO₃). No shift of a surface species from a free molecule was checked against measurements, and such a one also has the error of the face's vacuum level. The lines are for this coverage, and include the field of the species in the other cells. In three PBEsol tests outside metals, a quarter of the coverage moved a line by 0.14 to 0.37 eV, or 14 to 27% of the species' change to the vacuum level. A line also depends on its structure: bonds 0.02 Å shorter moved one molecule's Hf 4f by 0.22 eV.", "substrate": {"about": "Its own lines are of a hole on one atom near the clean slab's middle, which is only 5 Å under its outermost atoms, moved by their initial-state shifts to the mean of that element's atoms there.", "binding_energy_eV": {"Hf 4f7/2": {"r²SCAN": 21.33, "HSE06": 21.31, "PBEsol": 20.97}, "O 1s": {"r²SCAN": 535.2, "HSE06": 535.2, "PBEsol": 535.35}}, "standard_deviation_of_those_atoms'_levels_in_r²SCAN_eV": {"Hf": 0.05, "O": 0.21}, "electronic_permittivity_in_the_slab's_middle_in_r²SCAN": 4.5, "change_of_the_vacuum_level_from_the_clean_face's_in_r²SCAN_eV": -0.89}, "lines": [{"line": "Hf 4f7/2", "atom": "Hf1", "which_is": "Hf in C13H17HfO, bonded to O and 10 C, and to O of the surface", "atoms_like_it_with_itself": 1, "bond_lengths_ang": {"O": [2.11], "C": "2.48 to 2.63", "surface O": [1.93]}, "height_over_the_clean_face's_outermost_heavy_atom_ang": 1.6, "binding_energy_eV": {"r²SCAN": 21.42, "HSE06": 21.33, "PBEsol": 21.12}, "shifts": [{"from": "the substrate's own line", "eV": {"r²SCAN": 0.09, "HSE06": 0.03, "PBEsol": 0.15}, "initial-state_part_in_r²SCAN_eV": 0.25, "final-state_part_in_r²SCAN_eV": -0.16}, {"from": "free Hf(MeCp)2Me(OMe)'s Hf bonded to O and 11 C", "eV": {"r²SCAN": 0.59, "HSE06": 0.64, "PBEsol": 0.5}, "initial-state_part_in_r²SCAN_eV": 1.5, "final-state_part_in_r²SCAN_eV": -0.91}], "in_r²SCAN": {"bader_charge_without_and_with_the_hole_e": [2.32, 2.27], "species'_gain_of_bader_electrons_with_the_hole": 0.27, "correction_for_the_hole's_images_already_included_eV": 2.85}}, {"line": "O 1s", "atom": "O2", "which_is": "O in C13H17HfO, bonded to C and Hf, and to Hf of the surface", "atoms_like_it_with_itself": 1, "bond_lengths_ang": {"C": [1.44], "Hf": [2.11], "surface Hf": [2.24]}, "height_over_the_clean_face's_outermost_heavy_atom_ang": 0.6, "binding_energy_eV": {"r²SCAN": 536.89, "HSE06": 536.87, "PBEsol": 536.97}, "shifts": [{"from": "the substrate's own line", "eV": {"r²SCAN": 1.69, "HSE06": 1.68, "PBEsol": 1.62}, "initial-state_part_in_r²SCAN_eV": 1.03, "final-state_part_in_r²SCAN_eV": 0.66}, {"from": "free Hf(MeCp)2Me(OMe)'s O bonded to C and Hf", "eV": {"r²SCAN": 0.45, "HSE06": 0.52, "PBEsol": 0.35}, "initial-state_part_in_r²SCAN_eV": 1.5, "final-state_part_in_r²SCAN_eV": -1.05}], "in_r²SCAN": {"bader_charge_without_and_with_the_hole_e": [-1.23, -0.73], "species'_gain_of_bader_electrons_with_the_hole": 0.18, "correction_for_the_hole's_images_already_included_eV": 2.74}}, {"line": "C 1s", "atom": "C3", "which_is": "C in C13H17HfO, bonded to 3 H and O", "atoms_like_it_with_itself": 1, "bond_lengths_ang": {"H": [1.09, 1.09, 1.09], "O": [1.44]}, "height_over_the_clean_face's_outermost_heavy_atom_ang": 1.3, "binding_energy_eV": {"r²SCAN": 291.31, "HSE06": 291.34, "PBEsol": 291.19}, "shifts": [{"from": "free Hf(MeCp)2Me(OMe)'s C bonded to 3 H and O", "eV": {"r²SCAN": -0.42, "HSE06": -0.37, "PBEsol": -0.52}, "initial-state_part_in_r²SCAN_eV": 0.79, "final-state_part_in_r²SCAN_eV": -1.21}], "in_r²SCAN": {"bader_charge_without_and_with_the_hole_e": [0.45, -0.62], "species'_gain_of_bader_electrons_with_the_hole": 0.15, "correction_for_the_hole's_images_already_included_eV": 2.76}}, {"line": "C 1s", "atom": "C4", "which_is": "C in C13H17HfO, bonded to H, 2 C and Hf", "atoms_like_it_with_itself": 8, "bond_lengths_ang": {"H": [1.08], "C": [1.41, 1.42], "Hf": [2.57]}, "height_over_the_clean_face's_outermost_heavy_atom_ang": 3.5, "binding_energy_eV": {"r²SCAN": 289.71, "HSE06": 289.81, "PBEsol": 289.75}, "shifts": [{"from": "free Hf(MeCp)2Me(OMe)'s C bonded to H, 2 C and Hf (the mean of 8 such atoms, at 289.80 eV in r²SCAN, which lie from 289.61 to 289.94)", "eV": {"r²SCAN": -0.09, "HSE06": -0.07, "PBEsol": -0.15}, "initial-state_part_in_r²SCAN_eV": 0.81, "final-state_part_in_r²SCAN_eV": -0.9}], "in_r²SCAN": {"bader_charge_without_and_with_the_hole_e": [-0.24, -1.29], "species'_gain_of_bader_electrons_with_the_hole": 0.15, "range_of_the_like_atoms'_initial-state_shifts_from_this_one_eV": [-0.13, 0.17], "correction_for_the_hole's_images_already_included_eV": 2.95}}, {"line": "C 1s", "atom": "C5", "which_is": "C in C13H17HfO, bonded to 3 C and Hf", "atoms_like_it_with_itself": 2, "bond_lengths_ang": {"C": [1.41, 1.42, 1.49], "Hf": [2.63]}, "height_over_the_clean_face's_outermost_heavy_atom_ang": 2.5, "binding_energy_eV": {"r²SCAN": 289.93, "HSE06": 290.03, "PBEsol": 289.99}, "shifts": [{"from": "free Hf(MeCp)2Me(OMe)'s C bonded to 3 C and Hf", "eV": {"r²SCAN": -0.07, "HSE06": -0.06, "PBEsol": -0.13}, "initial-state_part_in_r²SCAN_eV": 0.84, "final-state_part_in_r²SCAN_eV": -0.91}], "in_r²SCAN": {"bader_charge_without_and_with_the_hole_e": [-0.13, -1.27], "species'_gain_of_bader_electrons_with_the_hole": 0.15, "range_of_the_like_atoms'_initial-state_shifts_from_this_one_eV": [0.0, 0.07], "correction_for_the_hole's_images_already_included_eV": 2.9}}, {"line": "C 1s", "atom": "C6", "which_is": "C in C13H17HfO, bonded to 3 H and C", "atoms_like_it_with_itself": 2, "bond_lengths_ang": {"H": [1.09, 1.09, 1.09], "C": [1.49]}, "height_over_the_clean_face's_outermost_heavy_atom_ang": 2.6, "binding_energy_eV": {"r²SCAN": 290.26, "HSE06": 290.3, "PBEsol": 290.19}, "shifts": [{"from": "free Hf(MeCp)2Me(OMe)'s C bonded to 3 H and C", "eV": {"r²SCAN": -0.24, "HSE06": -0.21, "PBEsol": -0.3}, "initial-state_part_in_r²SCAN_eV": 0.64, "final-state_part_in_r²SCAN_eV": -0.88}], "in_r²SCAN": {"bader_charge_without_and_with_the_hole_e": [0.09, -1.13], "species'_gain_of_bader_electrons_with_the_hole": 0.12, "range_of_the_like_atoms'_initial-state_shifts_from_this_one_eV": [0.0, 0.22], "correction_for_the_hole's_images_already_included_eV": 2.94}}, {"line": "Hf 4f7/2", "atom": "Hf7", "which_is": "surface Hf bonded to 6 O, and to O of the species", "atoms_like_it_with_itself": 1, "bond_lengths_ang": {"O": [2.08, 2.1, 2.15, 2.16, 2.17, 2.25], "species O": [2.24]}, "height_over_the_clean_face's_outermost_heavy_atom_ang": -1.5, "binding_energy_eV": {"r²SCAN": 21.51, "HSE06": 21.51, "PBEsol": 21.14}, "shifts": [{"from": "the substrate's own line", "eV": {"r²SCAN": 0.18, "HSE06": 0.2, "PBEsol": 0.16}, "initial-state_part_in_r²SCAN_eV": 0.13, "final-state_part_in_r²SCAN_eV": 0.05}], "in_r²SCAN": {"bader_charge_without_and_with_the_hole_e": [2.69, 2.83], "correction_for_the_hole's_images_already_included_eV": 2.51}}, {"line": "O 1s", "atom": "O8", "which_is": "surface O bonded to Hf, and to Hf of the species", "atoms_like_it_with_itself": 1, "bond_lengths_ang": {"Hf": [2.03], "species Hf": [1.93]}, "hydrogen_bonds": ["accepted from O, 2.05 Å from the H"], "height_over_the_clean_face's_outermost_heavy_atom_ang": 0.1, "binding_energy_eV": {"r²SCAN": 534.77, "HSE06": 534.7, "PBEsol": 534.93}, "shifts": [{"from": "the substrate's own line", "eV": {"r²SCAN": -0.44, "HSE06": -0.5, "PBEsol": -0.42}, "initial-state_part_in_r²SCAN_eV": -0.38, "final-state_part_in_r²SCAN_eV": -0.06}], "in_r²SCAN": {"bader_charge_without_and_with_the_hole_e": [-1.25, -0.76], "correction_for_the_hole's_images_already_included_eV": 2.69}}], "agreement_of_the_functionals": {"shifts_whose_sign_they_agree_on": 7, "shifts_whose_sign_they_disagree_on": 0, "other_shifts_within_0.1_eV_of_zero_in_one_or_more": 3, "their_mean_span": "0.10 eV, or 24% of the shifts' mean size"}, "clean_face's_top_atoms'_binding_energies_in_r²SCAN_eV": ["O bonded to H and Hf, 0.0 Å deep: 535.96", "Hf bonded to 7 O, 1.9 Å deep: 21.28", "Hf bonded to 7 O, 2.2 Å deep: 21.59", "O bonded to H and 2 Hf, 0.6 Å deep: 536.22", "O bonded to 3 Hf, 1.3 Å deep: 534.75", "O bonded to 3 Hf, 1.2 Å deep: 535.15", "Hf bonded to 6 O, 1.9 Å deep: 21.52", "O bonded to 4 Hf, 2.8 Å deep: 535.51", "O bonded to 3 Hf, 2.0 Å deep: 534.75", "O bonded to 3 Hf, 1.7 Å deep: 535.11", "O bonded to 3 Hf, 3.2 Å deep: 535.19"], "structure": {"about": "In Å, with z along the outward normal. The atoms with lines are numbered, and the rest of the species and the slab's nearest atoms follow.", "cell_ang": [[11.87, 0.0, 0.0], [-4.945, 11.033, 0.0], [0.0, 0.0, 26.0]], "atoms": ["Hf1 0.00 0.00 0.00", "O2 1.35 1.29 -0.99", "C3 2.00 2.37 -0.29", "C4 1.26 -1.23 1.87", "C5 2.24 -1.07 0.88", "C6 3.55 -0.38 1.01", "Hf7 2.02 1.41 -3.12", "O8 -1.05 -0.51 -1.53", "C 1.81 -1.81 -0.26", "C 0.59 -2.44 0.04", "C 0.23 -2.07 1.36", "H 1.31 -0.81 2.86", "H 4.34 -1.11 1.21", "H 3.56 0.34 1.83", "H 3.82 0.14 0.08", "H 2.40 -1.86 -1.16", "H 0.02 -3.08 -0.62", "H -0.65 -2.39 1.89", "C -1.29 2.18 0.42", "C -2.29 1.19 0.42", "C -3.43 1.07 -0.53", "C -2.03 0.31 1.50", "C -0.93 0.81 2.23", "C -0.45 1.95 1.55", "H -1.20 2.98 -0.30", "H -3.57 2.01 -1.06", "H -4.36 0.83 0.00", "H -3.23 0.25 -1.22", "H -2.63 -0.55 1.76", "H -0.53 0.40 3.14", "H 0.38 2.57 1.87", "H 1.32 3.22 -0.21", "H 2.91 2.67 -0.82", "H 2.30 2.04 0.71", "Hf -0.94 -0.13 -3.52", "H -2.01 -2.30 -1.82", "O 3.29 3.01 -3.49", "O 3.04 0.50 -4.70", "O 0.26 1.48 -4.36", "O 1.14 -0.56 -3.06", "O 3.83 0.62 -2.23", "H 4.36 1.37 -1.84", "O 0.95 3.36 -2.78", "O 5.08 2.95 -1.56", "O 0.30 -4.10 -2.75", "O -4.50 3.19 -2.92", "O -1.88 4.32 -2.21", "O 3.56 -1.98 -3.32", "O -2.94 -0.68 -3.54", "H 5.91 2.91 -1.09", "Hf -4.06 1.14 -3.51", "Hf 1.54 -2.55 -3.54", "H -1.37 5.09 -1.84", "O -5.29 -0.42 -2.77", "O -2.05 1.71 -3.35", "O -2.53 -3.03 -2.20", "O -0.56 -2.11 -4.23", "O -0.59 6.62 -1.59"]}, "run_times": ["the ground state of a slab in VASP, in PBEsol and then r²SCAN and then HSE06, with its answer to a field (157 atoms): 3,894 s on 16 vCPUs (Intel Xeon).", "a core hole of a slab in VASP, in PBEsol and then r²SCAN and then HSE06, 8 runs (157 atoms): 1,879 to 4,073 s each on 16 vCPUs (AMD EPYC, Intel Xeon)."]}